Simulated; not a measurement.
{"formula": "Rh2O3", "space_group": "R-3c", "property": "a structure, formation energy and energy above competing phases from up to four learned potentials", "method": {"name": "a look by learned potentials, starting from the crystal as relaxed in r²SCAN", "program": "UPET 0.3.1; MACE 0.3.16; ASE 3.30", "run_in": "the learned potential PET-MAD", "as_run": ["Learned potentials relaxed the crystal again, with its symmetry kept, so the structure and all values here come from their relaxations and not from DFT's. They give no moments and no gap. This is PET-MAD's structure."], "in_general": "Up to four learned potentials, and not DFT, relax the crystal, its elements and its likeliest competing phases: PET-MAD 1.6 and PET-OMATPES, which learned r²SCAN, and PET-OMat and MACE-MPA-0, which learned PBE. The first that suits it gives the values. None has dispersion or tells magnetic orders apart. For nine in ten dense, nonmagnetic crystals, volume was within 1% of r²SCAN's, and energy above competing phases within 25 meV per atom. ASE relaxes each structure, and our own scripts compare their energies. A gas is taken as a solid, with a fixed correction to r²SCAN's gas in the potentials that learned that functional."}, "notes": ["potential | learned from | space group | volume (Å³ per atom) | formation energy (eV per atom) | height above the lowest mixture (meV per atom) | height above the formula's lowest other listed structure (meV per atom)", "Fixed settings of the potentials' relaxations of a crystal and its competing phases, unless a run says otherwise: BFGS moves the atoms and the cell together, in steps of up to 0.15 Å, until the forces are under 0.003 eV/Å or ten energies in a row lie within 0.04 meV per atom. It stops after 300 steps, or fewer in a cell of over 20 atoms, and has then settled only if its energy moved by under 2 meV per atom in the last fifth of those steps."], "values": {"volume_in_a_learned_potential_at_its_own_relaxed_structure_in_Å³_per_atom": 10.62, "formation_energy_in_a_learned_potential_at_its_own_relaxed_structures_in_eV_per_atom": -0.889, "energy_above_competing_phases_in_a_learned_potential_at_its_own_relaxed_structures_in_meV_per_atom": 8}, "structure": {"cell": {"a": 5.139, "c": 13.879}, "sites": [["Rh", "12c", 0, 0, 0.151], ["O", "18e", 0.2998, 0, 0.25]], "relaxed_in": "r²SCAN", "starting_structure": "a calculated one from the Materials Project"}, "notes_on_the_results": {"notes": ["Learned potentials relaxed the crystal again, with its symmetry kept, so the structure and all values here come from their relaxations and not from DFT's. They give no moments and no gap. This is PET-MAD's structure.", "Relaxed Rh₂O₃: space group R-3c, 10 atoms in the primitive cell, 10.62 Å³ per atom, 7.94 g/cm³", "{\"group\": \"R-3c\", \"cell\": {\"a\": 5.162, \"c\": 13.806}, \"sites\": [[\"Rh\", \"12c\", 0, 0, 0.1506], [\"O\", \"18e\", 0.2993, 0, 0.25]]}", "Neighbours: Rh has 6 O (3 at 2.04 and 3 at 2.07 Å) [RhO₆ octahedron, angles 81 to 101°]. O has 4 Rh (2 at 2.04 and 2 at 2.07 Å). The shortest Rh–Rh distance is 2.74 Å.", "PET-MAD | r²SCAN | R-3c | 10.62 | −0.889 | −37 | 8", "PET-OMATPES | r²SCAN | R-3c | 10.61 | −0.865 | −26 | 9", "PET-OMat | PBE | R-3c | 10.82 | −0.691 | 48 | 0", "MACE-MPA-0 | PBE | R-3c | 10.94 | −0.597 | 32 | −3", "Each potential's energies are on its own scale. It relaxed the elements too, and the listed phases that were likeliest to compete: one compound of another formula and 2 other structures of this formula. In PET-MAD the energy above these competing phases is 8 meV per atom, which is the height above the lowest other listed structure.", "In each potential, the lowest mixture is 90% RhO₂ (from the Materials Project, space group P4_2/mnm) and 10% elemental Rh (space group Fm-3m), by atoms. In PET-MAD and PET-OMATPES, the formula's lowest other listed structure is Rh₂O₃ (from the Materials Project, space group Pbcn). In PET-OMat and MACE-MPA-0, it is Rh₂O₃ (from the Materials Project, space group Pbca).", "Relaxing the crystal took 8 steps in PET-MAD, 10 steps in PET-OMATPES (from PET-MAD's result), 11 steps in PET-OMat and 6 steps in MACE-MPA-0."]}, "run_times": {"this_calculation": ["The learned potentials MACE-MPA-0, PET-MAD, PET-OMat and PET-OMATPES, relaxation in each, 8 runs: from 18 s (10 atoms) to 48 s (8 atoms) on 4 vCPUs, summing to 4.0 min."]}}